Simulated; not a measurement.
{"fragment": "CO", "formula": "CO", "covered_by": "Si*, 18 in the cell, or 15.6 a nm²", "face": "NiSi₂(111)", "about": "Part of a network of reactions for the thermal atomic layer deposition of NiSi2 on itself. The slab was cut from the crystal at rev-vdW-DF2's lattice (a = 5.437 Å), and is 10.9 Å thick, with its lowest 50% of atoms held and Si outermost. In rev-vdW-DF2 it had the lowest surface energy of 18 endings of 9 low-index faces that aren't polar, each in its smallest cell, at chemical potentials midway between those of the film's equilibria with its two neighbouring solids. In rev-vdW-DF2's tests of this slab with Cl, CO and an adatom, a finer k-mesh than the energies' moved an energy of adsorption by up to 0.02 eV (2.5%), a wider cell (where the site was the same) by 0.009 eV (1.1%), and more held layers by 0.01 eV (1.2%), where the percentages are of those energies' mean size.", "method": "Plane-wave PAW DFT in our DFT code. rev-vdW-DF2 made the structures and vibrations, from starts that learned potentials proposed, and r²SCAN+rVV10, optB88-vdW and RPBE are single points on those structures. optB88-vdW is close kin to rev-vdW-DF2, so their agreement shows little. RPBE has no dispersion, so it binds large fragments too weakly, to the slab and to each other. A star marks what is adsorbed. Energies are electronic, with no zero-point energy unless they say so. PET-MAD ran with D3 dispersion. The slab is Ni36Si72, with its lowest 54 atoms held, in a cell of 1.15 nm² by 30 Å, with a dipole correction. Its k-mesh is 2×2 shifted for structures and 3×3 shifted for energies, which are extrapolated from a Gaussian smearing of 0.2 eV. Each energy had a search for lower electronic states. rev-vdW-DF2's also tested for a magnet, and the other methods have spin only where it found one. In a bond or a structure the slab's atoms are marked (s) and the layer's (l), and z is from the slab's highest atom under the layer alone. Atoms count as bonded within 1.22 times the sum of their covalent radii plus 0.1 Å, and hollows of different stacking aren't told apart. Wavenumbers are with the slab held still, so by the reduced mass the stretch of a bond to one of its atoms is too low, by up to about half where that atom is much the lighter. The layer is held still too, so the stretch of a heavy atom's bond to one of its light atoms can be several times too low. The layer serves as the surface. Its atoms stay near their places in the lowest arrangement found in which all touch the slab, and none of the slab's moves by over about 1.8 Å. Each energy is taken against that layer alone. Whatever the equation names is added to the whole layer. Whether such a layer would form, or last at a process's temperature, isn't tested here.", "the_layer_alone_in_rev-vdW-DF2": {"copies_by_their_bonds": {"Si to 1 Ni and 3 Si": 9, "Si to 1 Si": 9}, "contacts_of_bonding_length_between_copies": {"Si–Si": 27}}, "known_errors": ["Against 9 binding energies of H, O and small molecules on Ru, Rh and Ir, derived from measurements, the mean absolute error was 0.33 eV (29% of the mean size) in rev-vdW-DF2, 0.49 (43%) in r²SCAN+rVV10, 0.33 (29%) in optB88-vdW and 0.29 (25%) in RPBE. In rev-vdW-DF2, all of them were too strong. RPBE's error is mostly that of NH₃ and two alkanes, which it binds too weakly or not at all. In rev-vdW-DF2, 7 differences between them of over 0.2 eV (0.61 on average) were 25% off, and 100% had the right sign. So rev-vdW-DF2 missed our pass mark (0.2 eV and 25%, with differences under 50% off and 85% right in sign). Trends between faces are barely tested. No measured case had a halogen, a precursor or a large ligand, or was on Mo or a compound.", "That check is of clean faces. Among spectators only two values were checked, water's binding among O on Ru and CO's barrier to burning among O on Rh (with 0.44 of a layer, against the measured 0.5), and the mean absolute error was 0.18 eV (20% of the mean size) in rev-vdW-DF2, 0.33 (37%) in r²SCAN+rVV10, 0.18 (21%) in optB88-vdW and 0.27 (30%) in RPBE. These are too few for a pass.", "A lower arrangement may exist. A fragment that is no step's reactant has seldom had such a start.", "Of 161 random states and tops on covered faces, a search twice as long from another seed found one lower by over 0.1 eV for 29 (18%), by 1.12 eV at most, and only a higher one for 25. It found one for 1 of the 2 that had none.", "In 14 random cases with no spin in the narrower cells, VASP's r²SCAN+rVV10 gave the saddles' heights over their two ends within 0.008 eV of this program's on average (1.0% of their mean size), and 0.04 eV at worst."], "search": "The learned potential PET-MAD relaxed 40 starts, and then 16 changes to the lowest. Another learned potential relaxed the lowest again, with more starts. DFT relaxed 5 of the proposed structures.", "reaction": "CO(g) → CO*", "its_energy_eV": {"covered": {"rev-vdW-DF2": -0.11, "r²SCAN+rVV10": -0.12, "optB88-vdW": -0.14, "RPBE": 0.1, "range": "0.24 eV, 204% of their mean size (0.03 eV without RPBE)", "signs": "differ, but only by RPBE's"}, "clean": {"rev-vdW-DF2": -0.26, "r²SCAN+rVV10": -0.31, "optB88-vdW": -0.27, "RPBE": 0.03}}, "rise_from_the_clean_face_eV": {"rev-vdW-DF2": 0.15, "r²SCAN+rVV10": 0.19, "optB88-vdW": 0.13, "RPBE": 0.06, "range": "0.13 eV, 98% of their mean size (0.06 eV without RPBE)", "signs": "agree"}, "in_rev-vdW-DF2": {"bonded": "no bond to the slab", "bonded_on_the_clean_face": "C to 1 Si", "bonds_to_the_slab_Å": "none, and the nearest contact is 3.42 Å", "own_bonds_Å": {"C1–O2": 1.14}, "bader_charge_e": -0.05, "bader_charges_e": {"C1": 1.09, "O2": -1.14}, "work_function_eV": {"the_layer_alone": 4.77, "with_it": 4.74}, "wavenumbers_cm-1": "9 23 41 86 98 2100", "structure_Å": "C1 0.00 0.00 5.31; O2 -0.54 0.29 6.27"}, "notes": ["CO* is bound differently on the clean face (C to 1 Si), so the two faces' values are of unlike states."], "run_times": ["a search for a fragment's layers with the learned potential PET-MAD (129 atoms): 3,088 s on 16 vCPUs (AMD EPYC).", "anneals by molecular dynamics, and relaxations with a learned potential, and not DFT (126 atoms): 99 s on one shared H100.", "relaxations with a learned potential, and not DFT, 2 runs (126 to 128 atoms): 1 to 11 s each on one shared H100.", "rev-vdW-DF2 relaxation of a slab in our DFT code, 6 runs (126 to 128 atoms): 89 to 494 s each on 16 vCPUs (AMD EPYC, Intel Xeon).", "rev-vdW-DF2 single point on a slab in our DFT code, with a search for lower electronic states, 4 runs (126 to 128 atoms): 62 to 1,197 s each on 16 vCPUs (AMD EPYC, Intel Xeon).", "a search for a fragment's poses with the learned potential PET-MAD (128 atoms): 299 s on 16 vCPUs (AMD EPYC).", "r²SCAN+rVV10 single point on a slab in our DFT code, with a search for lower electronic states, 2 runs (126 to 128 atoms): 443 to 568 s each on 16 vCPUs (Intel Xeon).", "optB88-vdW single point on a slab in our DFT code, with a search for lower electronic states, 2 runs (126 to 128 atoms): 143 to 245 s each on 16 vCPUs (Intel Xeon).", "RPBE single point on a slab in our DFT code, with a search for lower electronic states, 2 runs (126 to 128 atoms): 53 to 117 s each on 16 vCPUs (AMD EPYC, Intel Xeon).", "rev-vdW-DF2 force constants of an adsorbate by finite differences in our DFT code (128 atoms): 697 s on 16 vCPUs (Intel Xeon)."]}